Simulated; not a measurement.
{"formula": "La2Ga2Te", "space_group": "R-3m", "property": "surface energy and work function", "of": {"face": "(0 0 0 1)", "termination": "half a plane of Te, with La at 2.07 Å beneath it as cut"}, "method": {"name": "r²SCAN+rVV10 on a slab", "program": "dft", "known_error": "In our r²SCAN tests, work functions were 0.2 eV too low on average and up to 0.7 (37 faces of 16 crystals), and five elements' mean surface energies within 21% of measurement; compounds' are untested."}, "notes": ["The surface stress is rough: in our test on one face of a metal, it went from 0.8 to 1.9 N/m with the mesh and the thickness.", "The cut leaves half of one plane on each side, and a face that ends in a whole plane can have very different values.", "The cut breaks 18.3 La–Te (3.25 Å) bonds per nm², for the two new faces together.", "The slab is bare and stoichiometric. A learned potential (PET-OMat) chose its cut and starting positions, from which r²SCAN+rVV10 relaxed it. A reconstruction may have been missed, and no other thickness was tried.", "The values leave out spin–orbit coupling."], "values": {"surface_energy_J_per_m2": 1.18, "work_function_eV": 4.64, "tensile_surface_stress_averaged_over_directions_N_per_m": 0.3, "outer_atoms_move_out_from_slab_middle_A": {"Te": -0.06}}, "structure": {"cell": {"a": 4.347, "c": 25.372}, "sites": [["La", "6c", 0, 0, 0.4149], ["Ga", "6c", 0, 0, 0.1776], ["Te", "3a", 0, 0, 0]], "relaxed_in": "r²SCAN+rVV10", "starting_structure": "a guess, made by putting other elements into another crystal's structure, and relaxing or resizing it with learned potentials", "slab": {"atoms": 20, "thickness_A": 16.9, "surface_cell": {"a": 4.35, "b": 7.53, "gamma": 90.0}}}, "ground_state": {"method": "r²SCAN+rVV10", "program": "dft", "energy_above_hull_meV_per_atom": 0, "magnetic_order": "none"}, "run_times": {"this_property": ["The learned potential PET-OMat, first guess at the structure, which DFT may not use (5 atoms): 14 s on 4 vCPUs (AMD EPYC).", "The learned potential PET-OMat, screening and relaxations of candidate slabs, 3 runs (at most 112 atoms): from 15 s (1 face) to 1.7 min (14 faces) on 16 vCPUs (AMD EPYC), summing to 2.5 min.", "r²SCAN+rVV10 relaxation in a fixed cell, 3 runs (cell with vacuum): from 50 s (20 atoms, 45 k-points, 5 steps) to 2.3 min (25 atoms, 36 k-points, 6 steps) on 16 vCPUs (Intel Xeon), summing to 4.3 min.", "r²SCAN+rVV10 single point, 6 runs: from 34 s (5 atoms, 1,638 k-points) to 2.5 min (25 atoms, 78 k-points, cell with vacuum) on 16 vCPUs (Intel Xeon), summing to 7.5 min.", "Together these used 3.8 vCPU-hours.", "These runs were for 3 cuts of its faces together."]}}